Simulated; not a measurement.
{"formula": "MoRu3", "space_group": "Pmmn", "property": "surface energy and work function", "of": {"face": "(0 1 0)", "termination": "half a plane of Ru, with MoRu at 1.37 Å beneath it as cut"}, "method": {"name": "r²SCAN on a slab", "program": "dft", "known_error": "In our r²SCAN tests, work functions were 0.2 eV too low on average and up to 0.7 (37 faces of 16 crystals), and five elements' mean surface energies within 21% of measurement; compounds' are untested."}, "notes": ["The surface stress is rough: in our test on one face of a metal, it went from 0.8 to 1.9 N/m with the mesh and the thickness.", "The cut leaves half of one plane on each side, and a face that ends in a whole plane can have very different values.", "The cut breaks 29.3 Mo–Ru (2.68 to 2.75 Å) and 29.3 Ru–Ru (2.68 to 2.74 Å) bonds per nm², for the two new faces together.", "The slab is bare and stoichiometric. A learned potential (PET-OMat) chose its cut and starting positions, from which r²SCAN relaxed it. A reconstruction may have been missed, and no other thickness was tried."], "caution": "The crystal's structure or ground state is in some doubt; see the notes after the results.", "values": {"surface_energy_J_per_m2": 3.23, "work_function_eV": 4.37, "tensile_surface_stress_averaged_over_directions_N_per_m": 2.3, "outer_atoms_move_out_from_slab_middle_A": {"Ru": -0.13}}, "structure": {"origin_choice": 2, "cell": {"a": 4.322, "b": 5.464, "c": 4.737}, "sites": [["Mo", "2a", 0.25, 0.25, 0.1625], ["Ru", "2b", 0.25, 0.75, 0.1688], ["Ru", "4e", 0.25, 0.5008, 0.666]], "relaxed_in": "r²SCAN", "starting_structure": "a calculated one from the Alexandria database", "slab": {"atoms": 48, "thickness_A": 16.4, "surface_cell": {"a": 4.32, "b": 9.47, "gamma": 90.0}}}, "ground_state": {"method": "r²SCAN", "program": "dft", "energy_above_hull_meV_per_atom": 15, "magnetic_order": "none"}, "notes_on_the_results": {"notes": ["Another cut of this face gives 3.22 J/m², as the mean of its two sides.", "The remaining notes are on the crystal's structure and ground state.", "The crystal lies 15 meV per atom above another structure of this formula, one from the Materials Project in space group P6_3/mmc."]}, "run_times": {"this_property": ["The learned potential PET-OMat, first guess at the structure, which DFT may not use (8 atoms): 9 s on 4 vCPUs (AMD EPYC).", "The learned potential PET-OMat, screening and relaxations of candidate slabs, 3 runs (at most 112 atoms): from 25 s (1 face) to 1.7 min (12 faces) on 16 vCPUs, summing to 3.0 min.", "r²SCAN relaxation in a fixed cell, 4 runs (cell with vacuum): from 18 s (24 atoms, 63 k-points, 4 steps) to 54 s (48 atoms, 36 k-points, 7 steps) on 16 vCPUs (AMD EPYC), summing to 2.2 min.", "r²SCAN single point, 8 runs: from 9 s (8 atoms, 1,820 k-points) to 63 s (48 atoms, 78 k-points, cell with vacuum) on 16 vCPUs (AMD EPYC), summing to 3.6 min.", "Together these used 2.4 vCPU-hours.", "These runs were for 4 cuts of its faces together."]}}